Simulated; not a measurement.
{"formula": "CaTaWO6", "space_group": "P4_2nm", "property": "band gap and magnetic moments under pressure", "method": {"name": "r²SCAN+U (U = 3 eV on W), from cells of slightly less and more volume with the shape and atoms relaxed, at 0 K", "program": "dft", "known_error": "In our tests of r²SCAN on nine mostly stiff crystals without moments, the gap's dE/d ln V was on average 1.0 eV from the measured one and its dE/dP 7 meV per GPa, though a soft crystal's error per GPa can be many times that, and those tests say nothing of a magnet's slopes."}, "notes": ["The slopes leave out spin–orbit coupling, which can change them.", "The remaining notes are on the crystal's structure and ground state.", "The gap in r²SCAN+U may be too narrow, but a U on Mo or W can also open a gap in a crystal that is really a metal.", "The magnetic orders were compared without spin–orbit coupling, which is strong on W, and can change which is lowest.", "r²SCAN+U can choose the wrong magnetic order, or give one to a crystal that really has none.", "A U can give moments to a compound with one d electron that really has none, as it does the metal SrVO₃, and VO₂, whose ions really pair."], "caution": "Some of these results are doubtful; see the notes after them.", "structure": {"cell": {"a": 4.826, "c": 9.645}, "sites": [["Ca", "2a", 0, 0, 0], ["Ta", "2a", 0, 0, 0.3391], ["W", "2a", 0, 0, 0.6684], ["O", "4c", 0.1754, 0.1754, 0.5031], ["O", "4c", 0.2176, 0.2176, 0.8145], ["O", "4c", 0.2226, 0.2226, 0.1936]], "relaxed_in": "r²SCAN+U (U = 3 eV on W)", "starting_structure": "a calculated one from the Alexandria database"}, "values": {"gap_slope_with_pressure_meV_per_GPa": -7.3, "gap_slope_with_log_volume_eV": 1.35, "least_direct_gap_slope_with_log_volume_eV": null, "log_moment_slope_with_log_volume": 0.28, "hydrostatic_bulk_modulus_GPa": 186}, "ground_state": {"method": "r²SCAN+U", "program": "dft", "energy_above_hull_meV_per_atom": 93, "band_gap_eV": 1.65, "band_gap_with_spin_orbit_eV": 1.65, "magnetic_order": "ferromagnetic"}, "notes_on_the_results": {"notes": ["With 2% less and more volume (steps of 0.02 in ln V), and the shape and atoms relaxed, in the same magnetic order, the pressure changes by +3.91 and −3.55 GPa, which is a bulk modulus of 186 GPa. Each 1% of volume changes a by 0.38% and c by 0.25%.", "The r²SCAN+U gap changes by −26 meV when squeezed and by +29 meV when stretched, so dE/d ln V is 1.35 eV and dE/dP is −7.3 meV per GPa.", "The least direct gap changes by −12 meV when squeezed and by +22 meV when stretched. Those make no single slope. The squeezed side alone gives a dE/d ln V of 0.60 eV and the stretched side 1.08, and neither counts as a result.", "The integral of the spin density's size, which is 0.13 μB per atom, changes by −0.54% when squeezed and by +0.57% when stretched, so d ln m/d ln V is 0.28. The net moment doesn't change.", "The remaining notes are on the crystal's structure and ground state.", "The lowest calculated mixture of competing phases rests on the fitted energy of W, with which that metal's compounds are usually off by 0.1 eV for each of its atoms, and seldom by over 0.3. Alloys and other metal-rich compounds of W are left out in r²SCAN+U, and one of them might lower the mixture."]}, "run_times": {"this_property": ["r²SCAN+U relaxation in a fixed cell, 5 runs (18 atoms, 192 k-points, spin-polarised): from 13 s (2 steps) to 66 s (4 steps) on 16 vCPUs, summing to 2.8 min.", "r²SCAN+U single point with band energies, 3 runs (18 atoms, 192 k-points, spin-polarised): from 22 s (bands at 33 k-points) to 29 s (bands at 25 k-points) on 16 vCPUs (Intel Xeon), summing to 76 s.", "Together these used 65 vCPU-minutes."]}}